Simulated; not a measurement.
{"property": "adsorption energy", "adsorbate": "B2H6", "adsorbate_name": "diborane", "adsorbate_formula": "H6B2", "surface": "bare amorphous InGaZnO₄", "definition": "The energy of the slab with one adsorbate, less those of the relaxed clean slab and the free adsorbate, so that a negative one means binding. It has no zero-point, thermal or spin–orbit term.", "method": "Plane-wave PAW DFT, with a dipole correction and Gaussian smearing of 0.01 eV, extrapolated to none. r²SCAN+rVV10 relaxed the slabs at a cutoff of 570 eV with the Γ point. rev-vdW-DF2, RPBE-D3, HSE06-D3 and ωB97M-V are self-consistent single points on those structures, at 510 eV (570 for ωB97M-V). D3 is the dftd3 library's, with zero damping for RPBE and Becke–Johnson damping for HSE06. The free adsorbate is in a box, at Γ. The DFT code's cutoffs are the middle of a smooth edge, and its single points have its search for lower electronic states. The slab's runs have no spin, and that with the adsorbate was tested for a magnetic state.", "slab": "The slab was cut from a glass that the learned potential PET-MAD-S 1.6 quenched from the melt, and that r²SCAN+rVV10 relaxed to zero stress. Its lower part is held, and carries three split water molecules. That potential placed the water, and annealed the slab, and r²SCAN+rVV10 then chose among several forms. Its cell has 51 O, 12 Zn, 12 In, 12 Ga and 6 H, and one adsorbate on one side, which is 0.86 per nm².", "search": "The learned potential PET-MAD with D3 proposed poses from 80 starts and 48 further moves, and a second search proposed other sites for a product. DFT took a few steps in 12 trials, and went on to relax 4. The search was for the whole molecule, and didn't look for its reactions, whose products may lie much lower. Starts were put in contact, so a barrier may lie between the gas and a structure here.", "known_errors": "Against 25 measured energies of small molecules on bare MgO, TiO₂ and ZnO, r²SCAN+rVV10 passed our check. It missed them by 0.12 eV on average (20% of their mean), always binding too strongly, and changes between like cases by 0.08 eV (23%). The other methods' errors in the energies were 9% in rev-vdW-DF2, 17% in RPBE-D3, 24% in HSE06-D3 and 19% in ωB97M-V. None of those adsorbates had B, so this case counts as unchecked. In 76 adsorptions of molecules on silicon and, less often, its oxide and nitride, mostly weak ones, the mean differences from our values corrected to CCSD(T) were 8% (0.05 eV) for r²SCAN+rVV10, 10% for rev-vdW-DF2, 12% for ωB97M-V, 15% for RPBE-D3 and 17% for HSE06-D3. In 70 random cases, two searches that were at least as thorough as this one differed by over 0.05 eV in five (by up to 1.2 eV, or about 50%), and in a sixth only one of them found a minimum with the molecule whole. So a lower structure is missed in a few per cent or more. In 25 cases, 1.3 to 2 times the area moved the energy by 0.02 eV on average (1%), and 0.19 at most. In 27 cases on nine crystalline faces, a slab half as thick again moved it by 0.01 eV on average (1%) and 0.08 at most, but on rutile TiO₂(110) the thickness moved it by up to 0.3 eV (12%). ", "notes": ["This is one patch of 1.2 nm² of one glass, whose sites differ from each other and from other patches'."], "doubts": ["Some of these results are doubtful; see the notes after them."], "adsorption_energy_eV": {"r²SCAN+rVV10": -0.77, "rev-vdW-DF2": -0.62, "RPBE-D3": -0.63, "HSE06-D3": -0.75, "ωB97M-V": -0.72}, "agreement": "The 5 functionals agree on the sign. They span 0.15 eV, or 19% of r²SCAN+rVV10's value.", "lower_product_from_another_start": {"about": "So in r²SCAN+rVV10 the whole adsorbate is at best metastable. The barrier to this wasn't calculated and may be high, and other products may lie lower.", "mesh": "This state may have a partly filled band, so it and the clean slab also had single points with a Γ-centred 3×3 mesh. Those raise its energy in r²SCAN+rVV10 by 0.82 eV (40% of the first value), and give the values here. A rise from filling a band belongs to this coverage, and would be smaller for a more dilute adsorbate.", "binding": "It is split into B2H5 (bonded to the surface's O) and H (bonded to the surface's O). Within the adsorbate 1 B–H bond opened. Within the slab 1 In–O bond opened and 1 Zn–O bond formed.", "energy_from_the_same_zero_eV": {"r²SCAN+rVV10": -1.24, "rev-vdW-DF2": -1.62, "RPBE-D3": -1.43, "HSE06-D3": null, "ωB97M-V": null}, "why_null": {"HSE06-D3": "It was run only on the first mesh, which is too coarse for this state.", "ωB97M-V": "This state may have a partly filled band, which a hybrid with full exchange at long range doesn't suit."}, "the_same_on_the_first_mesh_which_is_too_coarse_eV": {"r²SCAN+rVV10": -2.06, "rev-vdW-DF2": -2.46, "RPBE-D3": -2.25, "HSE06-D3": -1.79, "ωB97M-V": null}}, "log10_of_the_desorption_rate_per_s": {"about": "Only an estimate, which takes the binding energy for the barrier. Its prefactor of 1e15 per second is assumed, and could be off by two or three powers of ten. Each 0.1 eV of error in the energy is about another, and r²SCAN+rVV10 mostly binds too strongly, so the true rate is probably higher, and may lie outside the range. A reaction may come first.", "150 °C": {"r²SCAN+rVV10": 6, "range_over_the_functionals": [6, 8]}, "300 °C": {"r²SCAN+rVV10": 8, "range_over_the_functionals": [8, 10]}}, "in_r²SCAN+rVV10": {"geometry": {"about": "A bond here is a distance within 0.4 Å of the sum of two covalent radii, or 0.3 Å with H, and a partial one within about 0.7 Å.", "binding": "Its H is near enough to the surface's Zn for a long or partial bond.", "bonds_to_the_surface": {"adsorbate H (which had bonds to 1 B) to surface Zn (which had bonds to 3 O)": {"ang": [1.87], "bond_index_ICOBI": [0.05]}}, "height_of_its_lowest_B_over_the_outermost_O_ang": 0.77, "its_most_changed_bonds_free_and_adsorbed_ang": {"B–H": [[1.313, 1.366], [1.188, 1.227], [1.313, 1.286], [1.313, 1.333]]}, "largest_move_in_the_slab_but_for_H_ang": {"Zn": 0.2}, "shortest_distance_to_its_periodic_images_ang": 7.26}, "parts_of_the_energy_eV": {"straining_the_slab": 0.09, "straining_the_adsorbate": 0.08, "joining_the_two_in_those_shapes": -0.94}, "rVV10's_term_within_the_whole_eV": -0.2, "bader_charges_e": {"net_on_the_adsorbate's_atoms": 0.05, "at_its_closest_bonds_before_and_after": {"adsorbate H (which had bonds to 1 B)": [-0.61, -0.62], "surface Zn (which had bonds to 3 O)": [1.28, 1.28]}}, "dipole_of_the_free_adsorbate_debye": 0.0, "shift_of_the_vacuum_level_on_adsorption_eV": -0.4, "structure": {"about": "In Å, from the slab's nearest atom, with z along the outward normal.", "cell_ang": [[10.829, 0.0, 0.0], [0.318, 10.751, 0.0], [0.0, 0.0, 32.0]], "adsorbate": ["B 1.79 1.48 3.18", "H 1.61 2.27 4.03", "H 1.09 0.37 3.56", "H 2.87 1.12 2.83", "B 0.43 0.65 2.49", "H 0.72 -0.25 1.71", "H 1.02 1.75 2.12", "H -0.71 0.87 2.73"], "nearest_atoms_of_the_slab": ["Zn 0.00 0.00 0.00", "O 2.23 3.69 1.71", "O 0.32 1.85 -0.25", "O 1.31 -1.28 -0.75", "In 3.74 2.95 0.60", "O -1.87 -0.23 -0.39", "Zn 2.28 -2.82 0.19", "O 3.12 1.38 -0.58", "Zn 3.34 -0.46 -0.61", "Ga 1.69 4.92 0.54", "Ga -0.79 3.29 -0.60", "O -0.20 4.84 0.22", "O -1.94 -2.99 1.39", "O 1.09 -4.03 0.87"]}}, "orbital_levels_from_the_vacuum_eV": {"about": "A thin slab's edges differ from a thick crystal's, and may be those of either face. An empty level within 1.2 eV of the vacuum is left out.", "r²SCAN+rVV10": {"clean_slab_over_the_whole_zone": {"highest_filled": -7.22, "lowest_empty": -5.28}, "free_adsorbate": {"highest_filled": -8.14, "lowest_empty": -1.6}, "with_the_adsorbate_on_the_mesh": {"highest_filled": -6.94, "lowest_empty": -4.86, "shares_of_those_on_the_adsorbate": [0.0, 0.01]}}, "HSE06": {"clean_slab_over_the_whole_zone": {"highest_filled": -8.01, "lowest_empty": -4.99}, "free_adsorbate": {"highest_filled": -8.85, "lowest_empty": -1.37}, "with_the_adsorbate_on_the_mesh": {"highest_filled": -7.76, "lowest_empty": -4.57, "shares_of_those_on_the_adsorbate": [0.0, 0.01]}}}, "notes_on_the_results": {"doubts": ["In the product from another start the highest filled level lies on the slab, and in HSE06 is 2.2 eV above that of the clean one, when both are counted from the vacuum on the slab's far side. That is close to the clean one's gap on the relaxations' mesh (3.0 eV), given that a transfer of charge also shifts the bands. So electrons have probably gone into the slab's conduction band. That energy may then depend more than usual on the coverage and the functional, and a self-trapped state, which could be lower, wasn't searched for."]}, "runs_below": "They are those on the slab with its adsorbate, and any that ran out of memory. The references' had like inputs, and are left out with their warnings. The first steps were stopped after six on purpose, which the DFT code can call a failure.", "run_times": ["search for poses with the learned potential PET-MAD-S 1.6.0 and D3 (101 atoms): 1,022 s on 16 vCPUs (AMD EPYC).", "r²SCAN+rVV10 first steps from several poses in the DFT code, 4 runs (101 atoms): 130 to 608 s each on 8 vCPUs (AMD EPYC, Intel Xeon).", "r²SCAN+rVV10 relaxation, 4 runs (101 atoms): 56 to 239 s each on 8 vCPUs (AMD EPYC, Intel Xeon).", "relaxations with a learned potential, and not DFT (101 atoms): 35 s on one shared H100.", "r²SCAN+rVV10 single point, 3 runs (101 atoms): 117 to 459 s each on 8 vCPUs (AMD EPYC, Intel Xeon).", "rev-vdW-DF2 and RPBE single points, 2 runs (101 atoms): 40 to 59 s each on 8 vCPUs (AMD EPYC, Intel Xeon).", "HSE06 single point, 2 runs (101 atoms): 331 to 478 s each on 8 vCPUs (AMD EPYC).", "ωB97M-V single point (101 atoms): 839 s on 8 vCPUs (AMD EPYC).", "run in the DFT code that needed more memory: 452 s on 8 vCPUs (AMD EPYC).", "ωB97M-V single point (101 atoms): 1,073 s on 16 vCPUs (Intel Xeon).", "r²SCAN+rVV10 single point (101 atoms): 80 s on 16 vCPUs (AMD EPYC).", "rev-vdW-DF2 single point (101 atoms): 90 s on 16 vCPUs (Intel Xeon).", "RPBE single point (101 atoms): 91 s on 16 vCPUs (Intel Xeon)."]}